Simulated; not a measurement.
{"formula": "Li4NpO5", "space_group": "I4/m", "property": "effective masses", "method": {"name": "r²SCAN without spin–orbit coupling or phonons, as the bare bands' conductivity masses, averaged over each edge's carriers at 300 K", "program": "The DFT code and BoltzTraP2 26.3.1"}, "notes": ["A carrier's mass is the harmonic mean over directions.", "The distance to the next band is the least at one k-point, among the states within 0.1 eV of the edge.", "The moments are held in their order, which a real crystal may have lost at 300 K. Another order, even of nearly the same energy, can halve or double a heavy mass.", "Values are capped at 50 mₑ. A heavier mass is only rough, and the interpolation's noise can make it far too light.", "The magnetic cell is 4 times as large as the crystal's primitive cell. That folds the bands, so the next band can be the same one, brought from another wavevector.", "In reality an actinide's 5f bands are much changed by spin–orbit coupling and by correlation, which are left out, so the figures for any edge that is made of them are only a rough guide.", "The remaining notes are on the crystal's structure and ground state.", "A partly filled 5f shell has several states in r²SCAN, and a calculation can end in one that is up to 0.1 eV per atom above the lowest, with another gap and another ranking of the magnetic orders.", "The ground state's moments on neptunium are the spins alone, without the orbital moments that spin–orbit coupling brings. The real moments on neptunium, and their order, may be quite different, or they may vanish.", "r²SCAN puts the filled 5f levels of neptunium too high and the empty ones too low, so the real gap may be much wider than r²SCAN's, as it was by 1.5 to 2 eV in our tests of three dioxides.", "With spin–orbit coupling a gap in r²SCAN is usually too narrow, so it needn't be nearer the real one than the gap without.", "r²SCAN can choose the wrong magnetic order, or give one to a crystal that really has none."], "caution": "Some of these results are doubtful; see the notes after them.", "structure": {"cell": {"a": 6.654, "c": 4.416}, "sites": [["Li", "8h", 0.1886, 0.4153, 0], ["Np", "2a", 0, 0, 0], ["O", "2b", 0, 0, 0.5], ["O", "8h", 0.0871, 0.7132, 0]], "relaxed_in": "r²SCAN", "starting_structure": "a calculated one from the Materials Project"}, "values": {"electron_mass_mₑ": 5.1, "electron_masses_by_direction_mₑ": {"in the ab plane": 20, "along c": 2.1}, "electron_density_of_states_mass_mₑ": 18, "effective_density_of_conduction_states_at_300_K_per_cm3": 1.9e+21, "distance_to_the_next_conduction_band_of_its_spin_eV": 0.0, "hole_mass_mₑ": "over 50", "hole_masses_by_direction_mₑ": {"in the ab plane": "over 50", "along c": "over 50"}, "hole_density_of_states_mass_mₑ": 43, "effective_density_of_valence_states_at_300_K_per_cm3": 7.1e+21, "distance_to_the_next_valence_band_of_its_spin_eV": 0.0}, "ground_state": {"method": "r²SCAN", "program": "dft", "energy_above_hull_meV_per_atom": 0, "magnetic_order": "antiferromagnetic"}, "notes_on_the_results": {"notes": ["Two bands of one spin meet at the conduction bottom.", "Holes: 1400 mₑ in the ab plane and 3100 along c, with a harmonic mean of 1800. Their density-of-states mass, with all bands and valleys, is 43.1 mₑ. At the edge's own wavevector, the next band of its spin lies 0.02 eV lower. Among the states within 0.1 eV of the edge, that vertical distance falls to zero.", "HSE06 puts a band edge in another valley, so the masses may differ from these.", "The gap of these bands, 2.03 eV, is well under HSE06's, 4.05, so their edges may be other states than the real ones, or have other shapes."], "on_the_method": {"known_error": "We have no test on magnets or on bands as narrow as its electrons' and holes', whose masses depend strongly on the functional, and whose real carriers often hop as small polarons."}}, "run_times": {"this_property": ["r²SCAN single point with band energies, 5 runs (40 atoms, 96 k-points, spin-polarised): from 32 s (bands at 32 k-points) to 2.7 min (bands at 320 k-points) on 16 vCPUs (AMD EPYC), summing to 7.2 min.", "BoltzTraP2, band interpolation and Boltzmann transport (40 atoms, 26 bands, 278 irreducible k-points): 10 s on 4 vCPUs (AMD EPYC).", "Together these used 1.9 vCPU-hours."]}}